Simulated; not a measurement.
{"formula": "Ba2MgTaO6", "space_group": "Fm-3m", "property": "magnetocrystalline anisotropy and orbital moments", "method": {"name": "r²SCAN with spin–orbit coupling, by second variation with a local stand-in for r²SCAN's exchange–correlation kernel in the spins' response", "program": "dft", "known_error": "On 20 ferromagnetic metals in our tests, given their measured structures and orders, it had the measured easy direction for 15 and the anisotropy constant within a factor of two for 10, but another order can reverse its sign."}, "notes": ["These values belong to the calculated collinear order, which may well not be the real one, and another order would have others.", "The finest k-mesh has 343 points, with 85 empty bands and a smearing of 0.1 eV.", "By its cubic symmetry the crystal has no anisotropy of second order.", "The remaining notes are on the crystal's structure and ground state.", "r²SCAN can give a metal moments that are too large, or that the real one lacks, and can choose the wrong order."], "caution": "The crystal's structure or ground state is in some doubt; see the notes after the results.", "values": {"anisotropy_constant_MJ_per_m3": null}, "structure": {"cell": {"a": 8.199}, "sites": [["Ba", "8c", 0.25, 0.25, 0.25], ["Mg", "4a", 0, 0, 0], ["Ta", "4b", 0.5, 0.5, 0.5], ["O", "24e", 0.2572, 0, 0]], "relaxed_in": "r²SCAN", "starting_structure": "a calculated one from the Alexandria database"}, "ground_state": {"method": "r²SCAN", "program": "dft", "energy_above_hull_meV_per_atom": 77, "magnetic_order": "ferromagnetic"}, "notes_on_the_results": {"notes": ["None of the figures below is given as a value, since it is an oxide or a halide that comes out as a metal, which is often false and then spoils the anisotropy.", "Spin–orbit coupling is added to the collinear state by second variation. In r²SCAN the spin moments within atomic spheres are O 0.17 μB. The net spin moment gives μ₀M = 0.08 T.", "Orbital moments within atomic spheres, in second variation, with the spins along a, and positive where parallel to the atom's spin: Ta −0.003; O 0.004 μB.", "The remaining notes are on the crystal's structure and ground state.", "The crystal's carriers and moments are those of holes in its anions' p bands. A functional without exact exchange spreads such holes too far, and so can a hybrid on the same symmetric structure. A real crystal would probably trap them, on single anions or in bonds between two, and not be a magnetic metal."]}, "run_times": {"this_property": ["r²SCAN single point with force-theorem magnetic anisotropy (10 atoms, 7×7×7 k-mesh, spin-polarised): 29 s on 4 vCPUs (AMD EPYC)."]}}